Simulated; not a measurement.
{"formula": "TlHg2UCl6", "space_group": "Fm-3m", "property": "magnetic ground state among collinear orders", "method": {"name": "r²SCAN+U (U = 1 eV on uranium)", "program": "dft", "known_error": "On oxides and halides of Ce and uranium we have tested it on only two measured magnets, which are too few to give its error."}, "notes": ["The moments are spins alone, and a site's is that within a sphere whose radius is about 0.4 of its atom's shortest bond.", "The values with spin–orbit coupling rest on a further run, with no atom moved and the spins started along c. All the others leave it out. A small change in an actinide's spin doesn't show that the coupling matters little.", "The moments on uranium are the spins alone, without the orbital moment, which opposes the spin and is usually as large or larger. The real moments on uranium, and their order, may be quite different, or they may vanish.", "In our tests on UO₂, CeO₂ and CeF₃, the gap in r²SCAN+U was about 1 to 3 eV too narrow (against the measured gaps in Chen and Kaltsoyannis, J. Phys. Chem. C 126, 11426, 2022; Lukens et al., Chemical Science, 2023; and Itoh et al., Journal of Luminescence, 2009).", "With spin–orbit coupling a gap in r²SCAN+U is usually too narrow, so it needn't be nearer the real one than the gap without."], "caution": "Some of these results are doubtful; see the notes after them.", "structure": {"cell": {"a": 11.411}, "sites": [["Tl", "4a", 0, 0, 0], ["Hg", "8c", 0.25, 0.25, 0.25], ["U", "4b", 0.5, 0.5, 0.5], ["Cl", "24e", 0.278, 0, 0]], "relaxed_in": "r²SCAN+U (U = 1 eV on uranium)", "starting_structure": "a calculated one from the Alexandria database"}, "values": {"magnetic_order": "antiferromagnetic", "kind_of_order_is_decided_in_this_method": true, "net_moment_μB_per_formula_unit": 0.0, "site_moments_μB": {"U": [1.13, -1.13], "Cl": [0.04, -0.04]}, "with_spin_orbit": {"sizes_of_spin_moments_μB": {"U": 1.04}}, "without_it_on_the_same_k_points": {"sizes_of_spin_moments_μB": {"U": 1.14}}, "list_of_orders": [{"order": "the ground state's order (spins opposed in half of the U–U pairs at 8.07 Å)", "energy_meV_per_magnetic_atom": -1.6}, {"order": "spins opposed in 2/3 of the U–U pairs at 8.07 Å", "energy_meV_per_magnetic_atom": -0.3}, {"order": "parallel spins", "energy_meV_per_magnetic_atom": 0}, {"order": "no moments", "energy_meV_per_magnetic_atom": 921}]}, "ground_state": {"method": "r²SCAN+U", "program": "dft", "energy_above_hull_meV_per_atom": 147}, "notes_on_the_results": {"notes": ["By their coarse meshes of k-points, the list's energies can be several meV off.", "Spins are opposed in half of the U–U pairs at 8.07 Å and in all at 11.41 Å. The spins form alternating (111) layers, 6.6 Å apart. With its spins parallel, the net moment is 1.00 μB per formula unit, which counts the spin outside the spheres too. The spins lie 8.1 Å or more apart and hardly couple, so they would be paramagnetic at all but the lowest temperatures.", "This is the lowest state found from four collinear starts. The list's distances and energies, per U, are from rougher runs with fewer k-points, on the structure relaxed from parallel spins. With the full k-points, and relaxed only where that promised a gain, this state lies 1.0 meV per U below parallel spins. Relaxing this order promised next to no gain, so its structure is the one to which the parallel start relaxed. In the list, the state at +921 is a metal.", "The electrons with a U may settle in several states, and this is the lowest that a search found in this cell."]}}